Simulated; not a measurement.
{"step": "RuO(Cp)* → RuO* + (Cp)*", "abbreviations": {"Cp": "cyclopentadienyl, C5H5"}, "face": "Ru(10-15)", "about": "Part of a network of reactions for the thermal atomic layer deposition of Ru on itself. The slab was cut from the crystal at rev-vdW-DF2's lattice (a = 2.711, c = 4.276 Å), and is 7.2 Å thick, with its lowest 50% of atoms held. It has narrow (0001) terraces, between steps of both close-packed sorts. In rev-vdW-DF2's tests of this slab with Cl, CO and an adatom, a finer k-mesh than the energies' moved an energy of adsorption by up to 0.01 eV (0.6%), a wider cell (where the site was the same) by 0.01 eV (0.6%), and more held layers by 0.13 eV (7.0%), where the percentages are of those energies' mean size.", "method": "Plane-wave PAW DFT in our DFT code. rev-vdW-DF2 made the structures and vibrations, from starts that learned potentials proposed, and r²SCAN+rVV10, optB88-vdW and RPBE are single points on those structures. optB88-vdW is close kin to rev-vdW-DF2, so their agreement shows little, and RPBE has no dispersion, so it binds large fragments too weakly. A star marks what is adsorbed. Each fragment is alone in its cell on a clean face, where a film that grows is crowded and rough. Energies are electronic, with no zero-point energy unless they say so. The slab is Ru80, with its lowest 40 atoms held, in a cell of 1.35 nm² by 22.5 Å, with a dipole correction. Its k-mesh is 2×2 shifted for structures and 3×3 for energies, which are extrapolated from a Gaussian smearing of 0.2 eV. Each energy had a search for lower electronic states. rev-vdW-DF2's also tested for a magnet, and the other methods have spin only where it found one. Wavenumbers are with the slab held still, so by the reduced mass the stretch of a bond to one of its atoms is too low, by up to about half where that atom is much the lighter. Reactants and products are each at their lowest found, and apart, from runs that aren't among those timed here. Atoms count as bonded within 1.22 times the sum of their covalent radii plus 0.1 Å, and hollows of different stacking aren't told apart.", "search": "The learned potential PET-MAD began 32 scans, and refined the lowest, which it also tried at 24 other places. Another learned potential climbed from 32 copies of the lowest tops. DFT tried 4 of the lowest paths, and a lower one may exist. Moves between sites and conformers are taken to be faster than the step. One calculator jumped between all these structures, which is the likely cause of any warning on its trajectory's energy.", "known_errors": ["Against 15 barriers of small molecules on Ru, Rh, Ir and NiAl, derived from measurements (three are those of functionals that match molecular beams, one of them RPBE), the mean absolute error was 0.41 eV (46% of the mean size) in rev-vdW-DF2, 0.50 (55%) in r²SCAN+rVV10, 0.35 (39%) in optB88-vdW and 0.16 (18%) in RPBE. On average rev-vdW-DF2 put the 7 from the gas 0.56 eV (77%) too low, the 5 splittings on the surface 0.29 eV (31%) too low and the 3 recombinations 0.28 eV (22%) too high. In rev-vdW-DF2, 29 differences between them of over 0.2 eV (0.87 on average) were 58% off, and 86% had the right sign. So rev-vdW-DF2 missed our pass mark (0.2 eV and 25%, with differences under 50% off and 85% right in sign). RPBE met it. Trends between faces are barely tested. No measured case had a halogen, a precursor or a large ligand, or was on Mo or a silicide.", "In all 26 whole reactions that were checked against tabulated enthalpies (of metal halides, carbonyls and RuO₄), all four methods put the way from the gaseous precursor to the film too far uphill, by a mean 1.6 to 1.9 eV a molecule (47% to 57% of the mean size). Their spread doesn't show this error, and how it's shared among the steps is unknown.", "A random 162 steps were searched again on PET-MAD alone, about three times as hard and from another seed. In rev-vdW-DF2 its top was over 0.1 eV lower (about 14% of a typical barrier) in 24, and that much higher in 11. Only 10 of the lower ones were converged saddles that lead to the products, and those were at most 0.5 eV lower.", "As a test of the program alone, VASP made r²SCAN+rVV10 single points on the same structures for 1099 steps of smaller fragments without spin. Its barriers differed from our DFT code's by a mean 0.004 eV (0.6% of their mean size), and by at most 0.03."], "outcome": "The top is a saddle that was converged on DFT's forces, with a negative curvature along its mode. DFT relaxations from its two sides gave the structures before and after it. Those could stop at 0.05 eV/Å, so either may be a shelf and no true minimum.", "top_above_the_reactants_eV": {"rev-vdW-DF2": 0.3, "r²SCAN+rVV10": 0.34, "optB88-vdW": 0.28, "RPBE": 0.4, "range": "0.12 eV, 36% of their mean size (0.06 eV without RPBE)"}, "reaction_energy_eV": {"rev-vdW-DF2": -0.44, "r²SCAN+rVV10": -0.45, "optB88-vdW": -0.38, "RPBE": -0.34, "range": "0.11 eV, 27% of their mean size (0.07 eV without RPBE)", "signs": "agree"}, "rates": {"about": "By transition-state theory, at kT/h over the highest in free energy of the top and the two sides, with no tunnelling, diffusion or count of equivalent paths. Where two fragments meet, a constant is per site, and is to be multiplied by both coverages. The adsorbate's atoms vibrate harmonically on a rigid slab, with imaginary modes and those under 50 cm⁻¹ raised to that, which understates the entropy of what is loosely bound.", "°C": [200, 300, 400], "forward": {"rev-vdW-DF2_zero_point_change_to_the_top_eV": -0.05, "rev-vdW-DF2_prefactor_over_the_top_at_300_°C_per_s": "5.7e+12", "log10_rate_constant_per_s": {"rev-vdW-DF2": [10.0, 10.6, 10.9], "r²SCAN+rVV10": [9.7, 10.3, 10.7], "optB88-vdW": [10.3, 10.8, 11.1], "RPBE": [9.0, 9.7, 10.2], "range": [1.3, 1.1, 0.9], "range_without_RPBE": [0.6, 0.5, 0.4]}}, "backward": {"rev-vdW-DF2_zero_point_change_to_the_top_eV": -0.03, "rev-vdW-DF2_prefactor_over_the_top_at_300_°C_per_s": "7.9e+12", "log10_rate_constant_per_s": {"rev-vdW-DF2": [5.3, 6.7, 7.6], "r²SCAN+rVV10": [4.9, 6.3, 7.3], "optB88-vdW": [6.2, 7.4, 8.2], "RPBE": [5.3, 6.6, 7.6], "range": [1.3, 1.1, 0.9], "range_without_RPBE": [1.3, 1.1, 0.9]}}}, "in_rev-vdW-DF2": {"apart": {"RuO(Cp)*": "Ru to 5 Ru; C to 1 Ru (×4); O to 1 Ru", "RuO*": "Ru to 5 Ru; O to 2 Ru", "(Cp)*": "C to 1 Ru (×4); C to 2 Ru"}, "along_the_path": {"before": {"eV_against_the_top_on_the_structures_mesh": -0.19, "parting_Ru1–C10_Å": 2.14, "bonded": "Ru to 5 Ru; C to 1 Ru (×4); O to 2 Ru"}, "top": {"eV_against_the_top_on_the_structures_mesh": 0.0, "parting_Ru1–C10_Å": 2.59, "bonded": "Ru to 5 Ru; C to 1 Ru (×5); O to 2 Ru"}, "after": {"eV_against_the_top_on_the_structures_mesh": -0.03, "parting_Ru1–C10_Å": 3.1, "bonded": "Ru to 5 Ru; C to 1 Ru (×5); O to 2 Ru"}}, "at_the_top": {"bonds_to_the_slab_Å": {"Ru1–Ru(s)": [2.44, 2.46, 2.61, 2.94, 2.96], "C2–Ru(s)": [2.26], "C4–Ru(s)": [2.18], "C6–Ru(s)": [2.33], "C8–Ru(s)": [2.17], "C10–Ru(s)": [2.49], "O12–Ru(s)": [2.0, 2.0]}, "own_bonds_Å": {"C2–C4": 1.44, "C4–C6": 1.47, "C6–C8": 1.43, "C2–C10": 1.48, "C8–C10": 1.45, "Ru1–O12": 1.99}, "bader_charge_e": -0.91, "bader_charges_e": {"Ru1": 0.29, "C2": -0.11, "C4": -0.12, "C6": -0.09, "C8": -0.12, "C10": -0.15, "O12": -0.9}, "work_function_eV": {"clean": 4.87, "with_it": 4.45}, "d_band_centre_of_the_bonded_atoms_when_clean_eV": -1.44, "largest_move_of_a_slab_atom_Å": 0.17, "wavenumbers_cm-1": "62i 79 89 99 123 168 219 275 357 365 385 455 557 566 701 714 734 747 772 833 867 910 938 996 1008 1037 1200 1250 1292 1334 1363 2874 3077 3102 3109 3127", "structure_Å": "Ru1 0.00 0.00 0.70; C2 -2.32 -2.35 1.98; H3 -1.63 -3.10 2.36; C4 -3.75 -2.49 1.89; H5 -4.34 -3.36 2.19; C6 -4.31 -1.13 1.85; H7 -5.38 -0.91 1.87; C8 -3.28 -0.19 2.11; H9 -3.40 0.83 2.48; C10 -2.02 -0.91 2.04; H11 -1.12 -0.52 2.56; O12 1.88 0.22 1.33; Ru(s) 1.07 0.15 -1.67; Ru(s) -1.35 1.39 -0.82; Ru(s) -1.00 -1.56 -0.89; Ru(s) 2.33 1.71 0.08; Ru(s) 2.64 -1.12 0.07; Ru(s) -2.98 -2.98 -0.08; Ru(s) -3.24 -0.33 -0.06"}}, "notes_on_the_results": {"doubts": ["RuO(Cp)* has a ring that lies on the slab, and holds its Ru by only one carbon, so it's well on the way to splitting."]}, "run_times": ["a search for a fragment's poses with the learned potential PET-MAD (92 atoms): 1,538 s on 16 vCPUs (Intel Xeon).", "a search for a step's saddles with the learned potential PET-MAD (92 atoms): 1,348 s on 16 vCPUs (AMD EPYC).", "rev-vdW-DF2 search for a saddle and its ends in our DFT code, with the learned potential PET-MAD choosing the steps, 2 runs (92 atoms): 656 to 3,211 s each on 16 vCPUs (AMD EPYC).", "rev-vdW-DF2 relaxation of a slab in our DFT code (80 atoms): 45 s on 16 vCPUs (AMD EPYC).", "rev-vdW-DF2 single point on a slab in our DFT code, with a search for lower electronic states, 3 runs (80 to 92 atoms): 29 to 576 s each on 16 vCPUs (AMD EPYC, Intel Xeon).", "r²SCAN+rVV10 single point on a slab in our DFT code, with a search for lower electronic states, 2 runs (80 to 92 atoms): 156 to 572 s each on 16 vCPUs (AMD EPYC, Intel Xeon).", "optB88-vdW single point on a slab in our DFT code, with a search for lower electronic states, 2 runs (80 to 92 atoms): 54 to 103 s each on 16 vCPUs (AMD EPYC, Intel Xeon).", "RPBE single point on a slab in our DFT code, with a search for lower electronic states, 2 runs (80 to 92 atoms): 37 to 54 s each on 16 vCPUs (AMD EPYC).", "searches for saddles and their ends with a learned potential, and not DFT (92 atoms): 38 s on one shared H100.", "rev-vdW-DF2 force constants of an adsorbate by finite differences in our DFT code, 2 runs (92 atoms): 795 to 2,381 s each on 16 vCPUs (AMD EPYC, Intel Xeon)."]}